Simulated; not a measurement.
{"formula": "Cr3SiB4", "space_group": "Pmmm", "property": "Bader charges", "method": {"name": "r²SCAN, with Bader's analysis of the density", "program": "our DFT code", "known_error": "In our tests on over 100 crystals, our DFT code's and VASP's mean charges of an element differed by 0.01 e in the median, and by about 0.3 e at most, in perchlorates, where our DFT code's match a calculation with all the electrons."}, "notes": ["Sites are numbered by element in the order of the structure's list, and are given only where an element's atoms differ by 0.05 e or more.", "A Bader charge is not an oxidation state: in a salt it's usually smaller, and in an alloy it also counts how the atoms share the space.", "Our own script averages the atoms' charges, and gives any maximum of the density on a bond between two like atoms of a non-metal or metalloid to those atoms.", "Electrons between the atoms, as in an electride, count as an atom's unless the density has a maximum there.", "The remaining notes are on the crystal's structure and ground state.", "r²SCAN puts the magnetic metals Cr, Fe and Co too low in energy beside many of their compounds, so one that has been made can seem unstable, most of all where that element is among its competing phases.", "r²SCAN can give a metal moments that are too large, or that the real one lacks, and can choose the wrong order."], "values": {"mean_charges_e": {"Cr": 0.85, "Si": 0.52, "B": -0.77}, "charges_of_unlike_sites_e": {"Cr1": 1.12, "Cr2": 0.71, "B1": -0.94, "B2": -0.6}, "mean_basin_volumes_Å3": {"Cr": 8.5, "Si": 10.7, "B": 7.6}}, "structure": {"cell": {"a": 2.947, "b": 2.927, "c": 7.747}, "sites": [["Cr", "1a", 0, 0, 0], ["Cr", "2r", 0, 0.5, 0.3144], ["Si", "1d", 0.5, 0, 0.5], ["B", "2s", 0.5, 0, 0.2287], ["B", "2t", 0.5, 0.5, 0.1111]], "relaxed_in": "r²SCAN", "starting_structure": "a calculated one from the Open Quantum Materials Database"}, "ground_state": {"method": "r²SCAN", "program": "our DFT code", "energy_above_hull_meV_per_atom": 36, "magnetic_order": "antiferromagnetic"}, "run_times": {"this_property": ["Our DFT code, r²SCAN single point with Bader charges (16 atoms, 650 k-points, spin-polarised): 54 s on 16 vCPUs (AMD EPYC)."]}}